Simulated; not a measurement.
{"formula": "Ba2NiPt", "space_group": "R3m", "property": "plasma frequency and Fermi velocity", "method": {"name": "r²SCAN+rVV10", "program": "The DFT code and BoltzTraP2 26.3.1", "known_error": "In our tests on 28 metals, its plasma frequencies missed the measured ones by 13% in the median and were mostly too high, most of all in the magnets Fe and FeSn, at 1.7 and 2.6 times the measured."}, "notes": ["BoltzTraP2 interpolated the bands from 169 irreducible k-points. The sums over the Fermi surface are at 300 K, without spin–orbit coupling. The plasma frequency is Drude's, unscreened. All electrons are taken to have one mean free path λ, which isn't calculated. Correlations that make electrons heavier are left out.", "These are the figures of the magnetic order that is given, and can change much with that order."], "caution": "The crystal's structure or ground state is in some doubt; see the notes after the results.", "values": {"plasma_frequency_eV": 2.35, "rms_fermi_velocity_1e5_m_per_s": 3.99, "resistivity_times_mean_free_path_1e-16_ohm_m2": 39.0, "lowest_plasma_frequency_eV": 2.25, "highest_plasma_frequency_eV": 2.53, "resistivity_times_mean_free_path_along_best_axis_1e-16_ohm_m2": 38.7, "resistivity_times_mean_free_path_along_worst_axis_1e-16_ohm_m2": 39.8, "spin_polarisation_of_current_percent": -31}, "structure": {"cell": {"a": 4.339, "c": 25.281}, "sites": [["Ba", "3a", 0, 0, 0], ["Ba", "3a", 0, 0, 0.1633], ["Ni", "3a", 0, 0, 0.4148], ["Pt", "3a", 0, 0, 0.7485]], "relaxed_in": "r²SCAN+rVV10", "starting_structure": "a calculated one from the Alexandria database"}, "ground_state": {"method": "r²SCAN+rVV10", "program": "dft", "energy_above_hull_meV_per_atom": 88, "magnetic_order": "ferromagnetic", "kind_of_order_is_decided_in_this_method": false}, "notes_on_the_results": {"notes": ["The plasma frequency is 2.25 eV in the ab plane and 2.53 along c, with a root mean square of 2.35.", "The resistivity times λ is 38.7 × 10⁻¹⁶ Ω m² in the ab plane and 39.8 along c, with a harmonic mean of 39.0.", "The mean plasma frequency is 1.38 eV for the majority spin and 1.90 eV for the minority spin, which add in squares. In these sums the two spins have 0.14 and 0.32 states per eV and atom, with root-mean-square velocities of 4.30 and 3.86 × 10⁵ m/s. With one relaxation time, the current's spin polarisation is 31%, in favour of the minority spin.", "The remaining notes are on the crystal's structure and ground state.", "The magnetic order is undecided, since the lowest states are too close to rank with confidence. DFT often gives a metal weak moments that the real one lacks, so this one's may not be real."]}, "run_times": {"this_property": ["r²SCAN+rVV10 single point with band energies, 3 runs (4 atoms, 2,048 k-points, spin-polarised): from 38 s (bands at 66 k-points) to 88 s (bands at 320 k-points) on 16 vCPUs, summing to 2.8 min.", "BoltzTraP2, band interpolation and Boltzmann transport, 2 runs (4 atoms): 4 s (5 bands, 66 irreducible k-points) and 4 s (7 bands, 169 irreducible k-points) on 4 vCPUs (AMD EPYC).", "Together these used 45 vCPU-minutes."]}}